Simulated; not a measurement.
{"formula": "Ba4UTi3O12", "space_group": "I4/mmm", "property": "effective masses", "method": {"name": "r²SCAN+U without spin–orbit coupling or phonons, as the bare bands' conductivity masses, averaged over each edge's carriers at 300 K", "program": "The DFT code and BoltzTraP2 26.3.1", "known_error": "We have no test on magnets or on f bands, whose masses depend strongly on the functional and the U."}, "notes": ["A carrier's mass is the harmonic mean over directions.", "The distance to the next band is the least at one k-point, among the states within 0.1 eV of the edge.", "The moments are held in their order, which a real crystal may have lost at 300 K. Another order, even of nearly the same energy, can halve or double a heavy mass.", "Values are capped at 50 mₑ. A heavier mass is only rough, and the interpolation's noise can make it far too light.", "The calculated cell is nearly 8 copies of a smaller one. That folds the bands, so the next band can be the same one, brought from another wavevector.", "These masses can depend strongly on the U, and with the same U two codes differed by a quarter in one of our tests. Real carriers in such a crystal may hop as small polarons, which are left out.", "In reality an actinide's 5f bands are much changed by spin–orbit coupling and by correlation, which are left out, so the figures for any edge that is made of them are only a rough guide.", "The remaining notes are on the crystal's structure and ground state.", "The ground state's moments on uranium are the spins alone, without the orbital moments that spin–orbit coupling brings. The real moments on uranium, and their order, may be quite different, or they may vanish.", "In our tests on oxides, the gap in r²SCAN with a U missed measured ones by 0.5 eV on average, and was about as often too wide as too narrow.", "r²SCAN+U can choose the wrong magnetic order, or give one to a crystal that really has none.", "With a U, an order of the d orbitals can distort a crystal far more than it really does."], "caution": "Some of these results are doubtful; see the notes after them.", "values": {"electron_mass_mₑ": 1.5, "electron_masses_by_direction_mₑ": {"in the ab plane": 2.4, "along c": 0.89}, "electron_density_of_states_mass_mₑ": 3.0, "effective_density_of_conduction_states_at_300_K_per_cm3": 1.3e+20, "distance_to_the_next_conduction_band_of_its_spin_eV": 0.0, "hole_mass_mₑ": 1.6, "hole_masses_by_direction_mₑ": {"in the ab plane": 1.0, "along c": "over 50"}, "hole_density_of_states_mass_mₑ": 2.8, "effective_density_of_valence_states_at_300_K_per_cm3": 1.2e+20, "distance_to_the_next_valence_band_of_its_spin_eV": 1.66}, "structure": {"cell": {"a": 8.251, "c": 8.175}, "sites": [["Ba", "8f", 0.25, 0.25, 0.25], ["U", "2a", 0, 0, 0], ["Ti", "2b", 0, 0, 0.5], ["Ti", "4c", 0, 0.5, 0], ["O", "4d", 0, 0.5, 0.25], ["O", "4e", 0, 0, 0.2598], ["O", "8i", 0.2572, 0, 0], ["O", "8j", 0.2389, 0.5, 0]], "relaxed_in": "r²SCAN+U (U = 1 eV on uranium and 1.4 eV on Ti)", "starting_structure": "a calculated one from the Alexandria database"}, "ground_state": {"method": "r²SCAN+U", "program": "dft", "energy_above_hull_meV_per_atom": 30, "magnetic_order": "antiferromagnetic"}, "notes_on_the_results": {"notes": ["Two bands of one spin meet at the conduction bottom, to within 5 meV.", "Holes: 1.04 mₑ in the ab plane and 1600 along c, with a harmonic mean of 1.56. Their density-of-states mass, with all bands and valleys, is 2.77 mₑ. At the edge's own wavevector, the next band of its spin lies 1.77 eV lower. Among the states within 0.1 eV of the edge, that vertical distance falls to about 1.66 eV.", "The gap of these bands, 0.58 eV, is well under HSE06's, 1.19, so their edges may be other states than the real ones, or have other shapes.", "The real crystal may be a metal, without these band edges.", "The remaining notes are on the crystal's structure and ground state.", "The crystal's relaxation began in space group Im-3m with 20 atoms in the primitive cell, and didn't keep that symmetry."]}, "run_times": {"this_property": ["r²SCAN+U single point with band energies, 5 runs (40 atoms, 96 k-points, spin-polarised): from 88 s (bands at 18 k-points) to 7.1 min (bands at 320 k-points) on 16 vCPUs (Intel Xeon), summing to 24 min.", "BoltzTraP2, band interpolation and Boltzmann transport (40 atoms, 22 bands, 334 irreducible k-points): 7 s on 4 vCPUs (AMD EPYC).", "Together these used 6.3 vCPU-hours."]}}